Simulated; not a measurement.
{"property": "XPS core-level shifts at a defect", "host": "zinc-blende AlAs", "formula": "AlAs", "space_group": "F-43m", "defect": "a vacancy of Al next to an interstitial H", "symbol": "v_Al–H_i(-2)", "charge": -2, "series": ["Core-level shifts of the host's atoms around an interstitial guest next to a vacancy of Al in zinc-blende AlAs"], "method": "Every value is calculated by DFT, and not measured, in the plane-wave PAW program VASP 6.6.1. The cell has 216 sites, on a lattice from r²SCAN in our DFT code, with one mean-value k-point, a cutoff of 320 eV and the PAW files Al_GW, As_GW and H. The start is the lowest state of this charge in an earlier search of many sites, shapes and spins, in r²SCAN and HSE06. Its relaxation is in the meta-GGA r²SCAN, as a closed shell. That state's bonds, charges and core levels are used to choose at most three atoms, within 5.5 Å of the defect. On that structure, r²SCAN, the screened hybrid HSE06 and the GGA PBEsol give each one's binding energy as the difference of two total energies (ΔSCF), without and with a whole core hole. Its electron leaves the cell, the valence electrons relax, and the atoms and the other core electrons are held. The hole has no spin, and there is no spin–orbit coupling. Such an energy holds a constant of the PAW file, so only its shift is given, from a reference in the same supercell. Our own code aligns each cell with the perfect one by its far atoms' core levels, and takes out the potential of a charged defect's images, as Kumagai and Oba's point charges (Phys. Rev. B 89, 195205) in the crystal's calculated static permittivity. Bader charges are from critic2, with the smooth valence density summed in the whole density's basins, so they can differ from all-electron ones. The warm-ups start from neutral atoms' density, which in a charged cell draws a harmless warning from VASP's mixer (BRMIX).", "definitions": "A positive shift is to a higher binding energy. It's that between two peaks of one sample, with one Fermi level, in the limit of few defects. A defect that moves the Fermi level also moves all the peaks together, which isn't counted. A charged defect's own potential is counted, with no screening by free carriers or by a nearby defect of the other sign. The initial-state part is from the Kohn–Sham core level in the ground state, and the screening part is the rest, which is negative where the electrons screen the hole better than at the reference. The final state is the one that an SCF with a closed shell reached, and there are no satellites, widths or intensities. Few atoms lie beside a dilute defect, so a shift doesn't show that its peak could be seen. A small v is a vacancy.", "lab_check": "This method missed its lab check, whose mark was a mean miss of 25%. On 36 shifts of a host's atom with one or two known bonds changed, r²SCAN's mean miss was 0.63 eV, or 56% of the measured shifts' mean size (59% in HSE06 and 52% in PBEsol). Of the 34 that were measured at 0.3 eV or more, it gave 33 the right sign and 1 almost no shift, but it gave the smaller shift of Si–H in silicon the wrong sign. All are lines of O, C, Si, Ge or As, so no metal's line was checked, and none was measured at a lone defect in a bulk crystal. They are of the same bond at a surface, at an interface or in a film, where its strain, screening and charge differ. Our shift was too large in 13 of the 14 where our defect was charged (mostly O–H), and too small in 15 of the 22 where it was neutral. On 6 shifts between two forms of a guest, mostly in heavily doped or implanted samples, r²SCAN's mean miss was 2.55 eV (89%), with every sign right. Most of that miss is from two shifts in SiO₂ between forms of opposite charge, which it made about 2.5 times too large.", "known_error": "In our tests in r²SCAN, a cell about twice as large moved 35 shifts at 16 charged defects by a mean 0.02 eV (1.5% of their mean size) and at most 0.08, and 12 shifts at 6 neutral ones by a mean 0.04 eV (6%) and at most 0.15, at a deep defect in silicon. A cutoff of 600 eV with harder PAW files for the light elements moved 20 shifts by a mean 0.01 eV (0.7%). Like atoms' core levels in the perfect cells differ by up to 0.04 eV, and mostly by under 0.01, so a shift of under 0.1 eV means little. Searching 61 defects again, with three times the random moves, found a lower state at 7 of their 183 stable charges (4%).", "notes": ["H has no core level.", "With one k-point, atoms that should be alike beside a deep defect in silicon can differ in their places and shifts, and the most shifted of them is the one given. This host has shown the same error.", "This PAW file for As freezes the shallow 3d shell that holds the hole, which can put its shifts off, above all beside O or F. ", "In our tests on a few gas molecules, the frozen core of this PAW file for Al put two Al 2p shifts a mean 0.15 eV (12%) off all-electron ΔSCF's in PySCF."], "lines": [{"line": "As 3d", "atom": "As2", "which": "an As that is bonded to H, and is on or near a site of its own, 1.5 Å from the nearest part of the defect", "neighbours_in_r²SCAN": "1 H at 1.51 Å and 3 Al at 2.46 Å", "Bader_charge_in_r²SCAN_e": -1.23, "against": "the line of As in the perfect crystal", "shift_eV": {"r²SCAN": -0.16, "HSE06": -0.18, "PBEsol": -0.21}, "agreement_between_methods": "The three methods agree on the sign. They span 0.05 eV, or 27% of their mean size.", "parts_in_r²SCAN_eV": {"initial_state": -0.31, "screening": 0.15}, "alignment_and_images_included_in_r²SCAN_eV": -0.48, "reference_sites_in_r²SCAN": [{"neighbours": "4 Al at 2.46 Å", "Bader_charge_e": -1.99}]}, {"line": "As 3d", "atom": "As5", "which": "of the As at and around the defect, the one with the largest initial-state shift, which is on or near a site of its own, 2.3 Å from the nearest part of the defect", "neighbours_in_r²SCAN": "3 Al at 2.40 to 2.41 Å", "Bader_charge_in_r²SCAN_e": -1.81, "against": "the line of As in the perfect crystal", "shift_eV": {"r²SCAN": -1.46, "HSE06": -1.46, "PBEsol": -1.33}, "agreement_between_methods": "The three methods agree on the sign. They span 0.13 eV, or 9% of their mean size.", "parts_in_r²SCAN_eV": {"initial_state": -1.42, "screening": -0.04}, "alignment_and_images_included_in_r²SCAN_eV": -0.48, "reference_sites_in_r²SCAN": [{"neighbours": "4 Al at 2.46 Å", "Bader_charge_e": -1.99}]}, {"line": "Al 2p", "atom": "Al10", "which": "of the Al at and around the defect, the one with the largest initial-state shift, which is on or near a site of its own, 3.9 Å from the nearest part of the defect", "neighbours_in_r²SCAN": "4 As at 2.41 to 2.49 Å", "Bader_charge_in_r²SCAN_e": 1.97, "against": "the line of Al in the perfect crystal", "shift_eV": {"r²SCAN": -0.79, "HSE06": -0.79, "PBEsol": -0.73}, "agreement_between_methods": "The three methods agree on the sign. They span 0.06 eV, or 8% of their mean size.", "parts_in_r²SCAN_eV": {"initial_state": -0.79, "screening": 0.0}, "alignment_and_images_included_in_r²SCAN_eV": -0.46, "reference_sites_in_r²SCAN": [{"neighbours": "4 As at 2.46 Å", "Bader_charge_e": 1.99}]}], "structure_in_r²SCAN": {"shape": "One H lies between the sites, with 1 As at 1.51 Å. A 4-fold site of Al is empty, 1.13 Å from the H.", "largest_force_eV_per_Å": 0.02, "triplet_above_the_closed_shell_at_this_structure_and_k_point_eV": 1.66, "nearest_and_most_shifted_atoms": {"columns": "atom, x, y and z (Å from the defect's middle), Bader charge (e), and initial-state shift (eV; Al 2p and As 3d) from its own site in the perfect crystal, or for one of the defect's own atoms from its reference", "rows": ["H1 -0.330 -0.322 0.323 -0.14 –", "As2 -1.194 -1.199 1.199 -1.23 -0.31", "As3 -0.977 1.615 -1.615 -1.81 -1.40", "As4 1.622 -0.987 -1.620 -1.81 -1.42", "As5 1.622 1.621 0.987 -1.81 -1.42", "Al6 -2.533 0.364 2.540 +1.99 -0.48", "Al7 -2.533 -2.540 -0.364 +1.99 -0.48", "Al8 0.372 -2.537 2.537 +1.99 -0.48", "Al9 0.253 3.082 -3.082 +1.97 -0.78", "Al10 3.092 0.243 -3.084 +1.97 -0.79", "Al11 3.092 3.084 -0.243 +1.97 -0.79", "Al12 -2.432 0.415 -3.109 +1.97 -0.78", "Al13 -2.432 3.109 -0.415 +1.97 -0.78", "Al14 3.117 -2.440 -0.420 +1.96 -0.78", "Al15 3.117 0.420 2.440 +1.96 -0.78", "Al16 0.425 -2.444 -3.112 +1.97 -0.78", "Al17 0.425 3.113 2.444 +1.97 -0.78"]}, "primitive_cell_Å": ["2.8394 -2.8394 0.0000", "-2.8394 0.0000 -2.8393", "2.8394 2.8394 0.0000"], "supercell_matrix": [[-3, -6, -3], [-3, 0, 3], [-3, 0, -3]], "nearest_image_Å": 17}, "run_times": ["r²SCAN relaxation in VASP, with core levels and a triplet's single point (216 atoms): 1,108 s on 16 vCPUs (Intel Xeon).", "r²SCAN relaxation of the perfect cell in VASP, with core levels (216 atoms): 472 s on 16 vCPUs (AMD EPYC).", "r²SCAN single point in VASP, and its Bader charges in critic2, 2 runs (216 atoms): 262 to 317 s each on 16 vCPUs (AMD EPYC).", "r²SCAN single points without a core hole and with each, in VASP, from a semilocal warm-up, 3 runs (216 atoms): 641 to 1,663 s each on 16 vCPUs (AMD EPYC).", "HSE06 single point without a core hole, in VASP, from a semilocal warm-up, 2 runs (216 atoms): 947 to 1,562 s each on 16 vCPUs (AMD EPYC).", "HSE06 single point with a core hole, in VASP, from a semilocal warm-up, 5 runs (216 atoms): 1,050 to 1,848 s each on 16 vCPUs (AMD EPYC, Intel Xeon).", "PBEsol single points without a core hole and with each, in VASP, from a semilocal warm-up, 3 runs (216 atoms): 235 to 861 s each on 16 vCPUs (AMD EPYC).", "PBEsol single point without a core hole, in VASP, from a semilocal warm-up (216 atoms): 310 s on 16 vCPUs (AMD EPYC)."]}